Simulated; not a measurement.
{"property": "XPS core-level shifts at a defect", "host": "bixbyite Y₂O₃", "formula": "Y2O3", "space_group": "Ia-3", "defect": "Ge on a site of Y next to an interstitial H", "symbol": "Ge_Y–H_i(0)", "charge": 0, "series": ["Core-level shifts of Ge in bixbyite Y₂O₃", "Core-level shifts of the host's atoms around a guest on a site of Y next to an interstitial H in bixbyite Y₂O₃"], "method": "Every value is calculated by DFT, and not measured, in the plane-wave PAW program VASP 6.6.1. The cell has 160 sites, on a lattice from r²SCAN in our DFT code, with one mean-value k-point, a cutoff of 410 eV, a finer grid for the density than usual and the PAW files Ge_d_GW, H, O and Y_sv. The start is the lowest state of this charge in an earlier search of many sites, shapes and spins, in r²SCAN and HSE06. Its relaxation is in the meta-GGA r²SCAN, as a closed shell. That state's bonds, charges and core levels are used to choose at most three atoms, within 5.5 Å of the defect. On that structure, r²SCAN, the screened hybrid HSE06 and the GGA PBEsol give each one's binding energy as the difference of two total energies (ΔSCF), without and with a whole core hole. Its electron leaves the cell, the valence electrons relax, and the atoms and the other core electrons are held. The hole has no spin, and there is no spin–orbit coupling. Such an energy holds a constant of the PAW file, so only its shift is given, from a reference in the same supercell. Our own code aligns each cell with the perfect one by its far atoms' core levels, and takes out the potential of a charged defect's images, as Kumagai and Oba's point charges (Phys. Rev. B 89, 195205) in the crystal's calculated static permittivity. Bader charges are from critic2, with the smooth valence density summed in the whole density's basins, so they can differ from all-electron ones. The warm-ups start from neutral atoms' density, which in a charged cell draws a harmless warning from VASP's mixer (BRMIX).", "definitions": "A positive shift is to a higher binding energy. It's that between two peaks of one sample, with one Fermi level, in the limit of few defects. A defect that moves the Fermi level also moves all the peaks together, which isn't counted. A charged defect's own potential is counted, with no screening by free carriers or by a nearby defect of the other sign. The initial-state part is from the Kohn–Sham core level in the ground state, and the screening part is the rest, which is negative where the electrons screen the hole better than at the reference. The final state is the one that an SCF with a closed shell reached, and there are no satellites, widths or intensities. Few atoms lie beside a dilute defect, so a shift doesn't show that its peak could be seen. A small v is a vacancy.", "lab_check": "This method missed its lab check, whose mark was a mean miss of 25%. On 36 shifts of a host's atom with one or two known bonds changed, r²SCAN's mean miss was 0.63 eV, or 56% of the measured shifts' mean size (59% in HSE06 and 52% in PBEsol). Of the 34 that were measured at 0.3 eV or more, it gave 33 the right sign and 1 almost no shift, but it gave the smaller shift of Si–H in silicon the wrong sign. All are lines of O, C, Si, Ge or As, so no metal's line was checked, and none was measured at a lone defect in a bulk crystal. They are of the same bond at a surface, at an interface or in a film, where its strain, screening and charge differ. Our shift was too large in 13 of the 14 where our defect was charged (mostly O–H), and too small in 15 of the 22 where it was neutral. On 6 shifts between two forms of a guest, mostly in heavily doped or implanted samples, r²SCAN's mean miss was 2.55 eV (89%), with every sign right. Most of that miss is from two shifts in SiO₂ between forms of opposite charge, which it made about 2.5 times too large.", "known_error": "In our tests in r²SCAN, a cell about twice as large moved 35 shifts at 16 charged defects by a mean 0.02 eV (1.5% of their mean size) and at most 0.08, and 12 shifts at 6 neutral ones by a mean 0.04 eV (6%) and at most 0.15, at a deep defect in silicon. A cutoff of 600 eV with harder PAW files for the light elements moved 20 shifts by a mean 0.01 eV (0.7%). Like atoms' core levels in the perfect cells differ by up to 0.04 eV, and mostly by under 0.01, so a shift of under 0.1 eV means little. Searching 61 defects again, with three times the random moves, found a lower state at 7 of their 183 stable charges (4%).", "notes": ["H has no core level."], "lines": [{"line": "Ge 2p", "atom": "Ge1", "which": "the defect's own Ge", "neighbours_in_r²SCAN": "3 O at 1.89 to 2.00 Å", "Bader_charge_in_r²SCAN_e": 1.32, "against": "the line of Ge_Y(+1) in the same crystal", "shift_eV": {"r²SCAN": -1.43, "HSE06": -1.45, "PBEsol": -1.29}, "agreement_between_methods": "The three methods agree on the sign. They span 0.16 eV, or 12% of their mean size.", "parts_in_r²SCAN_eV": {"initial_state": -1.25, "screening": -0.18}, "alignment_and_images_included_in_r²SCAN_eV": -0.22, "reference_sites_in_r²SCAN": [{"neighbours": "4 O at 1.82 Å", "Bader_charge_e": 2.39}]}, {"line": "O 1s", "atom": "O3", "which": "an O that is bonded to H, and is on or near a site of its own, 1.0 Å from the nearest part of the defect", "neighbours_in_r²SCAN": "1 H at 1.00 Å and 3 Y at 2.27 to 2.39 Å", "Bader_charge_in_r²SCAN_e": -1.4, "against": "the line of O in the perfect crystal", "shift_eV": {"r²SCAN": 1.5, "HSE06": 1.52, "PBEsol": 1.41}, "agreement_between_methods": "The three methods agree on the sign. They span 0.11 eV, or 7% of their mean size.", "parts_in_r²SCAN_eV": {"initial_state": 1.06, "screening": 0.44}, "alignment_and_images_included_in_r²SCAN_eV": -0.01, "reference_sites_in_r²SCAN": [{"neighbours": "4 Y at 2.25 to 2.33 Å", "Bader_charge_e": -1.47}]}, {"line": "O 1s", "atom": "O8", "which": "of the O at and around the defect, the one with the largest negative initial-state shift, which is on or near a site of its own, 2.7 Å from the nearest part of the defect", "neighbours_in_r²SCAN": "3 Y at 2.14 to 2.25 Å", "Bader_charge_in_r²SCAN_e": -1.43, "against": "the line of O in the perfect crystal", "shift_eV": {"r²SCAN": -0.69, "HSE06": -0.72, "PBEsol": -0.63}, "agreement_between_methods": "The three methods agree on the sign. They span 0.09 eV, or 13% of their mean size.", "parts_in_r²SCAN_eV": {"initial_state": -0.55, "screening": -0.14}, "alignment_and_images_included_in_r²SCAN_eV": -0.01, "reference_sites_in_r²SCAN": [{"neighbours": "4 Y at 2.25 to 2.33 Å", "Bader_charge_e": -1.47}]}], "structure_in_r²SCAN": {"shape": "One Ge lies 0.49 Å from a 6-fold site of Y, with 3 O at 1.89 to 2.00 Å and 1 H at 1.98 Å. One H lies between the sites, with 1 O at 1.00 Å. Those two atoms are 1.98 Å apart. The site of Y that holds Ge is of kind 1 of 2, which has 6 O at 2.28 Å in the perfect crystal.", "largest_force_eV_per_Å": 0.03, "triplet_above_the_closed_shell_at_this_structure_and_k_point_eV": 3.29, "nearest_and_most_shifted_atoms": {"columns": "atom, x, y and z (Å from the defect's middle), Bader charge (e), and initial-state shift (eV; Ge 2p, O 1s and Y 3d) from its own site in the perfect crystal, or for one of the defect's own atoms from its reference", "rows": ["Ge1 0.495 -0.560 -0.651 +1.32 -1.25", "H2 -0.495 0.560 0.651 +0.54 –", "O3 -1.107 1.131 1.207 -1.40 +1.06", "O4 1.697 -1.185 -1.965 -1.41 +0.86", "O5 -0.996 -1.527 -1.514 -1.43 +0.56", "O6 1.377 -1.682 0.745 -1.42 +0.51", "Y7 0.472 2.645 1.829 +2.21 -0.05", "O8 2.053 1.446 0.758 -1.43 -0.55", "Y9 -2.308 2.251 -0.524 +2.20 -0.10", "Y10 -2.724 -0.126 2.193 +2.21 +0.06", "O11 -0.895 1.571 -2.004 -1.42 -0.52", "O12 -1.050 -1.154 3.273 -1.47 +0.05", "Y13 0.351 -2.841 -2.865 +2.20 +0.08", "Y14 3.066 -2.483 -0.520 +2.20 +0.05", "O15 -1.114 3.854 0.531 -1.47 -0.11", "O16 1.381 1.398 3.467 -1.46 -0.12", "Y17 3.342 -0.079 -3.156 +2.21 +0.17", "Y18 3.014 2.913 -0.507 +2.20 -0.20"]}, "references": {"Ge_Y(+1)": "One Ge lies on a 6-fold site of Y, with 4 O at 1.82 Å. The site of Y that holds Ge is of kind 2 of 2, which has 6 O at 2.25 to 2.33 Å in the perfect crystal."}, "primitive_cell_Å": ["5.3045 5.3045 5.3045", "5.3045 -5.3045 -5.3045", "-5.3045 5.3045 -5.3045"], "supercell_matrix": [[-1, 1, 0], [0, -1, 1], [1, 2, 1]], "nearest_image_Å": 15}, "run_times": ["r²SCAN relaxation in VASP, with core levels and a triplet's single point, 2 runs (160 to 161 atoms): 1,354 to 1,400 s each on 16 vCPUs (AMD EPYC, Intel Xeon).", "r²SCAN relaxation of the perfect cell in VASP, with core levels (160 atoms): 748 s on 16 vCPUs (AMD EPYC).", "r²SCAN single point in VASP, and its Bader charges in critic2, 3 runs (160 to 161 atoms): 571 to 1,003 s each on 16 vCPUs (AMD EPYC, Intel Xeon).", "r²SCAN single points without a core hole and with each, in VASP, from a semilocal warm-up, 3 runs (160 to 161 atoms): 994 to 1,803 s each on 16 vCPUs (AMD EPYC, Intel Xeon).", "HSE06 single point without a core hole, in VASP, from a semilocal warm-up, 3 runs (160 to 161 atoms): 3,915 to 5,679 s each on 16 vCPUs (AMD EPYC, Intel Xeon).", "HSE06 single point with a core hole, in VASP, from a semilocal warm-up, 5 runs (160 to 161 atoms): 2,953 to 4,969 s each on 16 vCPUs (AMD EPYC, Intel Xeon).", "PBEsol single points without a core hole and with each, in VASP, from a semilocal warm-up, 3 runs (160 to 161 atoms): 345 to 1,337 s each on 16 vCPUs (AMD EPYC).", "PBEsol single point without a core hole, in VASP, from a semilocal warm-up (160 atoms): 372 s on 16 vCPUs (AMD EPYC)."]}